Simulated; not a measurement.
{"formula": "CsThTe2Br", "space_group": "P2_1/m", "property": "refractive index and optical absorption", "method": {"name": "r²SCAN+rVV10 by independent particles, moved to HSE06's gap, without excitons, local fields, phonons or spin–orbit coupling", "program": "dft", "known_error": "In our tests on 54 crystals with direct gaps over 1.2 eV, it missed the refractive index measured below the gap by 3% on average, while Abbe numbers were about a quarter too high, and absorption near the edge was often only half the measured."}, "notes": ["If p, d or f levels of Te form a band edge, spin–orbit coupling mixes them, which can brighten a weak or forbidden transition, though not one that parity forbids, and can shrink the spread between polarisations.", "The onsets share the error of HSE06's gap. In our tests on 150 semiconductors to which it gave 1 to 4 eV, HSE06 missed the measured gap by 0.3 eV on average, and was up to about 1 eV too narrow in ionic ones.", "The remaining notes are on the crystal's structure and ground state.", "The gap in r²SCAN+rVV10 is typically 20 to 30% too narrow, by our tests."], "caution": "Some of these results are doubtful; see the notes after them.", "values": {"refractive_index_at_long_wavelengths": 2.31, "electronic_permittivity": 5.35, "refractive_index_at_589_nm": 2.57, "refractive_index_at_589_nm_by_polarisation": {"nearly perpendicular to the bc plane": 2.32, "at 8° from c": 2.55, "along b": 2.83}, "birefringence_at_long_wavelengths": 0.301, "birefringence_at_589_nm": 0.508, "abbe_number": null, "onset_of_direct_absorption_at_1_per_μm_eV": 2.39, "onset_above_band_gap_eV": 0.21, "onset_of_direct_absorption_at_10_per_μm_eV": 2.78, "direct_absorption_at_589_nm_per_μm": 0, "efficiency_of_an_ideal_solar_cell_0.5_μm_thick_by_direct_absorption_percent": 11.6}, "structure": {"cell": {"a": 9.989, "b": 4.578, "c": 9.903, "beta": 107.45}, "sites": [["Cs", "2e", 0.2077, 0.25, 0.2954], ["Th", "2e", 0.3496, 0.25, 0.8084], ["Te", "2e", 0.6114, 0.25, 0.3825], ["Te", "2e", 0.6777, 0.25, 0.9753], ["Br", "2e", 0.0558, 0.25, 0.6818]], "relaxed_in": "r²SCAN+rVV10", "starting_structure": "a calculated one from the Alexandria database"}, "ground_state": {"method": "r²SCAN+rVV10", "program": "dft", "energy_above_hull_meV_per_atom": 48, "magnetic_order": "none"}, "notes_on_the_results": {"notes": ["Every transition is moved up by 0.28 eV, which makes the least direct gap 2.38 eV, as in HSE06. The band gap in HSE06 is 2.18 eV, and without phonons nothing is absorbed between the two.", "The transition across r²SCAN+rVV10's least direct gap, at Γ, is forbidden or nearly so: its Kane energy 2|p|²/m is under 0.01 eV. The first transition at that point whose mean Kane energy is 1 eV or more lies 0.39 eV higher.", "Some polarisation reaches 1 per μm at 2.38 eV, and at 2.90 eV all of them do, a spread of 0.52 eV. The first polarisation lies at 11° from c and the last nearly perpendicular to the bc plane, 75° apart.", "Up to 9 eV, the mean ε₂, smoothed by 0.1 eV, has peaks of 6.7 at 3.7 eV and 6.4 at 6.5 eV.", "The mean index rises by 0.3306 from 656 to 486 nm, for an Abbe number of 4.8, which doesn't count, since the crystal absorbs at or near those wavelengths.", "Sunlight (AM1.5G) offers 11.0 mA/cm² above the band gap of 2.18 eV, of which a film 500 nm thick on a mirror, with no reflection at its front, absorbs 6.7 by direct transitions. With only the radiative loss of a perfect absorber with that gap, a film's efficiency would be 11.6%.", "Spin–orbit coupling, which is left out, narrows the least direct gap by 0.28 eV, and may move the onsets by as much. The absorption at 589 nm could then be much stronger.", "The remaining notes are on the crystal's structure and ground state.", "The crystal's relaxation moved far from the starting structure."]}, "run_times": {"this_property": ["HSE06 single point with band energies (10 atoms, 30 k-points, bands at 9 k-points): 38 s on 16 vCPUs (Intel Xeon).", "r²SCAN+rVV10 single point with independent-particle optics (10 atoms, 36 k-points, 18-point k-mesh for the optics, 156 bands, k·p interpolation between the k-points): 1.7 min on 4 vCPUs (Intel Xeon).", "r²SCAN+rVV10 single point with independent-particle optics (10 atoms, 36 k-points, 1 k-point for the optics, 47 empty bands): 50 s on 4 vCPUs (Intel Xeon).", "Together these used 20 vCPU-minutes."]}}